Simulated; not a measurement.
{"material": "amorphous SiO₂/largely crystalline HfO₂ with an oxide layer of 75% Eu and 25% Ga", "family": "dipole layers between amorphous silica and largely crystalline hafnia", "design": {"dopant": "Ga", "codopant": "Eu", "share": 75}, "added_cations_1e14_per_cm2": {"Eu": 5.44, "Ga": 1.81}, "method": "Learned potentials made this structure. NEP89 quenched the two films, and PET-MAD relaxed them, and then, with every mass set to 25 u, melted the middle of the stack at 5000 K, held it at 3200 K for 4.5 ps, cooled it to 1400 K in 9 ps and then to 100 K, and relaxed it. r²SCAN in VASP at 420 eV (PAW, Γ point, dipole correction) then relaxed it for up to 12 steps, towards 0.12 eV/Å. Atoms tagged 0 stayed where the potentials put them, and those tagged 2 moved as one body. A threshold shift is the vacuum step of a blank, which is the same stack with a layer of HfO₂, less this stack's. The learned potential is poor for open 4f shells, so it melted Y in place of Eu, and only the DFT relaxation tells the two apart. There Eu is trivalent, with its 4f electrons held in the core, so their levels are left out of the gap. Our DFT code has no PAW file of Eu, Gd or Yb with 4f in the core, so VASP calculated these cells. The undoped ones are our DFT code's.", "check_against_measurements": "This method missed its check: for six elements, differences between mean shifts were 0.32 V off, where 0.25 was allowed and predicting no change gives 0.44. That supports a large change's direction, and not its size. The other quantities are unchecked. No measured shift was compared for Eu. No measured shift was compared for Ga.", "limits": "There is no silicon channel, gate metal or fixed charge, and the layer was put at the interface by hand. The potentials have no explicit long-range electrostatics. PET-MAD's energies favour large dipoles more than r²SCAN's do, so it probably exaggerates differences between layers. The slab's free faces can set its gap. The melt's height is fixed by an assumed volume for each oxide, which the added thickness mostly repeats.", "note": "This is one small glass. Its step scatters from glass to glass by 0.6 to 1.2 V, depending on the layer, so only the mean of many is a prediction. A state's shares are of its weight inside VASP's PAW spheres, and another division would give other shares.", "zero_of_the_shifts": "The blank only adds HfO₂ to HfO₂, which should shift nothing, yet its vacuum step lies 0.26 ± 0.05 V from that of the stack with no layer, for an unknown cause. So the zero of these shifts is unsure by about that much, and those from the blank were mostly more negative than the measured ones.", "threshold_shift_of_all_cells_V": {"mean": -0.338, "standard_error": 0.074, "cells": 128, "mean_from_the_stack_with_no_layer": -0.073}, "r2SCAN": {"vacuum_step_hafnia_less_silica_eV": -2.217, "slab_gap_eV": 3.797, "highest_filled_state_shares": {"Si": 0.0, "O": 0.84, "Hf": 0.0, "Eu": 0.16, "Ga": 0.0}, "lowest_empty_state_shares": {"Si": 0.0, "O": 0.16, "Hf": 0.75, "Eu": 0.09, "Ga": 0.0}, "threshold_shift_V": 0.601, "largest_force_left_eV_per_angstrom": 0.111, "dopants": {"Eu": {"effective_coordination_number": 5.34, "oxygen_bond_angstrom": 2.307, "share_of_its_oxygens_on_Si": 0.29, "share_of_its_oxygens_on_Hf": 0.68}, "Ga": {"effective_coordination_number": 3.99, "oxygen_bond_angstrom": 1.85, "share_of_its_oxygens_on_Si": 0.5, "share_of_its_oxygens_on_Hf": 0.12}}, "Si_O_Si_bridges": 39, "oxygens_on_one_Si": 18, "O_O_bonds": 0}, "structure_from_the_learned_potentials": {"cell_angstrom": [10.5, 10.5, 29.0], "elements": "Si O Si O O O O O O Si O O O O Si Si O Si O Si O O O O Si O Si Si O O Si O O Si Si Si O O O Si O Si O O O Si Si Si Si O O O O O O O O O O O Si Si O O Si O O Si O O O O Hf O O O O O O O O O O O Hf Hf Hf O Hf O O O O O Hf Hf O O Hf O Hf O O O Hf O O O O Hf Hf O O Hf O O O O Hf Hf O O Hf Hf O O Hf O O Hf O O O Hf Hf O O O Hf O Hf O Hf O O Eu O Ga Eu O Eu O O O O O O Eu Eu O Ga O Eu O", "tags": "11101010110010101110000110000110000010011010110111100110111000100001110011112122211211121222111221212222121122212221211121121112211112211221222211111111111111111111", "positions_angstrom": [[6.35, 9.702, 10.703], [0.04, 0.852, 10.301], [2.336, 2.338, 11.867], [9.895, 1.526, 6.138], [6.109, 2.495, 12.443], [2.95, 8.216, 5.415], [6.275, 9.269, 12.245], [3.954, 6.67, 8.84], [6.188, 7.818, 14.905], [5.4, 7.907, 16.28], [7.539, 0.433, 5.369], [5.524, 9.154, 5.34], [1.598, 7.215, 11.897], [8.316, 4.594, 7.781], [10.423, 0.764, 11.926], [4.426, 3.384, 8.663], [3.097, 0.981, 12.186], [7.259, 4.249, 9.009], [9.187, 4.539, 12.357], [0.412, 2.685, 6.68], [1.203, 8.597, 7.327], [1.874, 0.763, 8.305], [1.94, 2.366, 6.264], [7.647, 5.382, 10.134], [8.43, 5.739, 11.501], [10.326, 4.081, 6.115], [7.068, 9.426, 5.81], [8.041, 10.284, 8.41], [0.317, 2.795, 8.309], [5.612, 8.558, 9.826], [5.602, 2.321, 16.716], [9.375, 7.399, 7.361], [2.1, 6.208, 6.91], [9.219, 7.242, 5.743], [4.06, 9.236, 6.07], [2.875, 1.327, 7.115], [0.033, 3.441, 14.946], [3.12, 4.274, 8.335], [8.546, 5.795, 5.418], [6.164, 3.005, 13.99], [5.71, 0.693, 10.557], [1.636, 7.568, 6.137], [0.586, 9.921, 12.552], [5.764, 4.244, 8.31], [7.228, 2.904, 9.994], [5.964, 2.255, 10.844], [8.265, 1.59, 6.246], [4.175, 8.278, 9.109], [0.754, 7.017, 10.519], [4.654, 3.022, 10.243], [7.797, 9.941, 9.964], [0.289, 7.352, 5.21], [3.415, 0.221, 6.071], [9.853, 6.502, 11.223], [3.043, 8.858, 10.059], [9.588, 9.929, 8.074], [5.211, 4.303, 14.111], [0.771, 2.112, 12.495], [9.01, 1.148, 12.591], [7.849, 1.303, 7.825], [10.303, 8.498, 8.124], [2.657, 5.803, 8.384], [1.463, 5.977, 9.498], [7.112, 9.356, 7.442], [8.732, 4.411, 6.237], [4.313, 8.902, 7.621], [8.168, 8.371, 5.209], [1.022, 1.714, 9.312], [1.998, 2.542, 10.283], [0.159, 8.242, 9.667], [4.19, 2.051, 7.761], [7.878, 3.098, 5.744], [3.735, 5.281, 13.306], [4.409, 6.601, 16.594], [4.207, 0.81, 20.039], [4.28, 9.12, 16.401], [0.694, 4.296, 23.79], [0.483, 0.247, 15.716], [4.195, 4.297, 23.79], [0.695, 9.546, 23.791], [9.447, 1.887, 21.781], [4.117, 8.619, 19.515], [6.375, 8.299, 17.536], [7.695, 9.545, 23.79], [5.97, 2.092, 19.648], [4.028, 4.916, 18.005], [7.84, 4.648, 18.506], [4.196, 9.545, 23.79], [2.424, 7.407, 19.639], [5.946, 9.863, 21.971], [5.944, 1.89, 21.781], [9.446, 9.862, 21.97], [7.754, 8.557, 19.812], [2.818, 3.79, 12.406], [0.629, 4.794, 18.623], [2.444, 8.395, 23.361], [4.192, 7.105, 23.728], [0.708, 3.301, 20.048], [9.446, 3.146, 23.363], [9.652, 0.899, 18.059], [4.196, 5.73, 22.26], [7.697, 4.296, 23.791], [7.698, 7.104, 23.731], [4.197, 1.856, 23.737], [9.401, 7.436, 19.659], [2.445, 4.614, 21.972], [2.159, 8.773, 17.891], [2.274, 5.828, 14.492], [9.446, 4.61, 21.968], [5.946, 3.145, 23.364], [9.446, 8.394, 23.362], [9.622, 3.459, 18.039], [0.695, 7.104, 23.735], [4.197, 0.483, 22.265], [2.44, 7.141, 21.777], [9.454, 5.965, 18.175], [0.696, 1.855, 23.736], [7.683, 3.33, 14.396], [9.356, 2.94, 13.481], [0.608, 9.944, 18.509], [2.447, 1.893, 21.782], [5.43, 0.95, 17.716], [9.472, 2.12, 19.698], [2.445, 3.147, 23.365], [0.672, 0.756, 20.133], [0.694, 8.555, 19.992], [2.494, 2.238, 19.645], [5.947, 4.613, 21.972], [5.946, 7.138, 21.779], [3.874, 10.044, 18.154], [7.82, 5.954, 20.116], [2.283, 0.864, 18.093], [3.975, 5.992, 19.956], [7.697, 0.48, 22.263], [0.695, 5.732, 22.261], [2.062, 3.508, 17.92], [6.013, 5.398, 18.246], [7.696, 1.854, 23.733], [0.697, 0.482, 22.264], [2.181, 6.1, 17.984], [7.698, 5.729, 22.261], [9.449, 7.138, 21.779], [5.945, 8.395, 23.36], [2.447, 9.866, 21.973], [0.727, 6.04, 20.169], [0.566, 2.166, 16.561], [9.599, 8.736, 18.004], [6.168, 7.638, 13.078], [5.958, 7.258, 19.559], [4.276, 3.316, 19.463], [0.356, 6.23, 13.473], [5.796, 1.891, 15.169], [0.224, 7.782, 14.846], [7.615, 0.789, 19.946], [7.717, 3.306, 19.985], [4.48, 6.991, 12.656], [6.822, 2.878, 17.674], [2.41, 7.585, 15.925], [2.947, 9.264, 12.164], [4.432, 3.409, 16.751], [0.754, 9.53, 14.412], [7.572, 6.587, 12.537], [7.804, 9.903, 18.151], [2.526, 8.989, 14.295]]}, "structure_after_r2SCAN": {"cell_angstrom": [10.5, 10.5, 29.0], "elements": "Si O Si O O O O O O Si O O O O Si Si O Si O Si O O O O Si O Si Si O O Si O O Si Si Si O O O Si O Si O O O Si Si Si Si O O O O O O O O O O O Si Si O O Si O O Si O O O O Hf O O O O O O O O O O O Hf Hf Hf O Hf O O O O O Hf Hf O O Hf O Hf O O O Hf O O O O Hf Hf O O Hf O O O O Hf Hf O O Hf Hf O O Hf O O Hf O O O Hf Hf O O O Hf O Hf O Hf O O Eu O Ga Eu O Eu O O O O O O Eu Eu O Ga O Eu O", "tags": "11101010110010101110000110000110000010011010110111100110111000100001110011112122211211121222111221212222121122212221211121121112211112211221222211111111111111111111", "positions_angstrom": [[6.306, 9.752, 10.654], [-0.023, 0.878, 10.227], [2.239, 2.403, 11.873], [9.895, 1.526, 6.138], [6.136, 2.461, 12.376], [2.95, 8.216, 5.415], [6.169, 9.385, 12.212], [3.954, 6.67, 8.84], [6.036, 7.895, 14.759], [5.308, 8.058, 16.151], [7.539, 0.433, 5.369], [5.524, 9.154, 5.34], [1.596, 7.121, 11.922], [8.316, 4.594, 7.781], [10.316, 0.774, 11.834], [4.426, 3.384, 8.663], [3.072, 1.107, 12.253], [7.248, 4.276, 8.979], [8.897, 4.45, 12.192], [0.412, 2.685, 6.68], [1.203, 8.597, 7.327], [1.874, 0.763, 8.305], [1.94, 2.366, 6.264], [7.536, 5.475, 10.056], [8.354, 5.784, 11.402], [10.326, 4.081, 6.115], [7.068, 9.426, 5.81], [8.041, 10.284, 8.41], [0.317, 2.795, 8.309], [5.554, 8.574, 9.846], [5.457, 2.492, 16.567], [9.375, 7.399, 7.361], [2.1, 6.208, 6.91], [9.219, 7.242, 5.743], [4.06, 9.236, 6.07], [2.875, 1.327, 7.115], [-0.056, 3.776, 14.662], [3.12, 4.274, 8.335], [8.546, 5.795, 5.418], [6.084, 3.064, 13.872], [5.668, 0.732, 10.441], [1.636, 7.568, 6.137], [0.464, 9.917, 12.414], [5.764, 4.244, 8.31], [7.24, 2.936, 9.967], [5.965, 2.278, 10.781], [8.265, 1.59, 6.246], [4.134, 8.278, 9.095], [0.756, 6.978, 10.529], [4.642, 3.07, 10.252], [7.775, 9.941, 9.963], [0.289, 7.352, 5.21], [3.415, 0.221, 6.071], [9.866, 6.381, 11.208], [2.966, 8.845, 10.014], [9.588, 9.929, 8.074], [5.173, 4.403, 13.85], [0.653, 2.126, 12.442], [8.89, 1.173, 12.463], [7.849, 1.303, 7.825], [10.303, 8.498, 8.124], [2.657, 5.803, 8.384], [1.468, 5.957, 9.494], [7.112, 9.356, 7.442], [8.732, 4.411, 6.237], [4.313, 8.902, 7.621], [8.168, 8.371, 5.209], [1.011, 1.715, 9.291], [1.978, 2.534, 10.276], [0.118, 8.188, 9.675], [4.19, 2.051, 7.761], [7.878, 3.098, 5.744], [3.636, 5.393, 13.155], [4.328, 6.779, 16.568], [4.028, 1.013, 19.859], [4.221, 9.299, 16.312], [0.542, 4.536, 23.586], [0.177, 0.483, 15.38], [4.043, 4.536, 23.586], [0.542, 9.785, 23.587], [9.294, 2.127, 21.577], [3.956, 8.827, 19.341], [6.364, 8.422, 17.328], [7.543, 9.784, 23.586], [5.839, 2.315, 19.47], [3.868, 5.09, 17.856], [7.714, 4.838, 18.308], [4.044, 9.784, 23.586], [2.273, 7.619, 19.466], [5.794, 10.102, 21.767], [5.791, 2.129, 21.577], [9.294, 10.101, 21.766], [7.654, 8.79, 19.621], [2.624, 3.894, 12.386], [0.482, 5.007, 18.453], [2.292, 8.634, 23.157], [4.04, 7.344, 23.524], [0.548, 3.514, 19.854], [9.294, 3.385, 23.159], [9.56, 1.113, 17.887], [4.044, 5.97, 22.056], [7.545, 4.535, 23.587], [7.546, 7.343, 23.527], [4.044, 2.095, 23.534], [9.261, 7.647, 19.461], [2.293, 4.854, 21.768], [2.02, 9.009, 17.762], [2.312, 5.876, 14.488], [9.294, 4.849, 21.764], [5.794, 3.384, 23.16], [9.294, 8.634, 23.158], [9.49, 3.66, 17.84], [0.543, 7.343, 23.531], [4.045, 0.722, 22.061], [2.287, 7.38, 21.573], [9.317, 6.165, 17.986], [0.544, 2.094, 23.532], [7.602, 3.302, 14.379], [9.215, 2.953, 13.338], [0.473, 10.15, 18.386], [2.295, 2.132, 21.578], [5.258, 1.155, 17.588], [9.328, 2.34, 19.502], [2.293, 3.386, 23.161], [0.537, 0.986, 19.964], [0.55, 8.766, 19.842], [2.348, 2.449, 19.462], [5.794, 4.852, 21.768], [5.794, 7.378, 21.575], [3.713, 10.262, 18.008], [7.711, 6.159, 19.917], [2.123, 1.085, 17.897], [3.798, 6.189, 19.784], [7.544, 0.72, 22.059], [0.543, 5.971, 22.057], [1.97, 3.745, 17.796], [5.869, 5.478, 18.122], [7.543, 2.093, 23.529], [0.545, 0.722, 22.06], [2.019, 6.307, 17.838], [7.546, 5.969, 22.057], [9.296, 7.377, 21.575], [5.793, 8.635, 23.157], [2.294, 10.106, 21.769], [0.569, 6.256, 19.984], [0.487, 2.373, 16.308], [9.512, 8.935, 17.819], [6.121, 7.701, 12.942], [5.816, 7.442, 19.335], [4.139, 3.504, 19.312], [0.264, 6.056, 13.51], [5.588, 1.995, 15.035], [0.138, 7.81, 14.75], [7.475, 1.022, 19.772], [7.586, 3.52, 19.788], [4.409, 7.107, 12.543], [6.714, 3.025, 17.491], [2.289, 7.736, 15.819], [3.059, 9.346, 12.147], [4.31, 3.604, 16.597], [0.555, 9.59, 14.258], [7.575, 6.706, 12.446], [7.682, 10.145, 17.904], [2.378, 9.226, 14.255]]}, "run_times": ["melt and quench of 2 cells with the learned potential PET-MAD, 64 runs (164 atoms): 2,820 to 4,438 s each on 4 vCPUs (AMD EPYC, Intel Xeon).", "r²SCAN relaxation in VASP, 128 runs (164 atoms): 998 to 4,667 s each on 16 vCPUs (AMD EPYC, Intel Xeon).", "HSE06 single point in VASP, 4 runs (164 atoms): 1,735 to 1,908 s each on 16 vCPUs (AMD EPYC, Intel Xeon)."]}